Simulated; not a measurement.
{"formula": "ScZr4N5", "space_group": "I4/m", "property": "optical response and colour of a metal", "method": {"name": "r²SCAN", "program": "dft", "known_error": "In our tests on 21 metals, its reflectance near 633 nm missed the measured one by 4 percentage points in the median, but by 19 to 28 in copper, TiN and AuAl₂, and in an earlier test by 38 in VN."}, "notes": ["The spectrum is that of independent particles, without local fields or spin–orbit coupling. The free electrons' damping isn't calculated, but taken as 0.1 eV. The transitions between bands are smeared by 0.1 eV, and their lifetimes, which would smooth peaks and dips, are left out.", "A reflectance is a flat surface's at normal incidence, and the colour is that of its mirror reflection in daylight. They and ε are means over polarisations. The film is free-standing and has that mean ε, and the sunlight is AM1.5G. The sphere is far smaller than the wavelength, and a value for a range is a mean over photon energy. The dip is the lowest clear local minimum from 390 to 750 nm, and its place is only rough.", "The lowest plasmon is taken as the first energy at which ε₁ rises through zero with an ε₂ under 2, or under 5 if that zero is sharp. The strongest peak of energy loss can lie far higher."], "structure": {"cell": {"a": 7.218, "c": 4.571}, "sites": [["Sc", "2a", 0, 0, 0], ["Zr", "8h", 0.2009, 0.3976, 0], ["N", "2b", 0, 0, 0.5], ["N", "8h", 0.0977, 0.7024, 0]], "relaxed_in": "r²SCAN", "starting_structure": "a calculated one from the Alexandria database"}, "values": {"unscreened_plasma_energy_of_free_electrons_eV": 7.21, "least_unscreened_plasma_energy_over_polarisations_eV": 6.84, "polarisation_of_plasmon_and_onset": "along c", "lowest_plasmon_eV": 2.91, "interband_onset_eV": null, "width_of_clear_window_above_plasmon_eV": 0.29, "reflectance_percent": {"450 nm": 65, "550 nm": 90, "633 nm": 93, "650 nm": 93}, "permittivity_at_633_nm": {"ε1": -11, "ε2": 1.5}, "dip_in_reflectance": {"wavelength_nm": 400, "reflectance_percent": 6}, "interband_ε2": {"0.5 eV": 81, "0.75 eV": 25, "1 eV": 8.0, "1.25 eV": 3.6, "1.5 eV": 1.9, "2 eV": 0.76, "3 eV": 0.72, "5 eV": 5.4}, "plasmonic_quality_−ε1/ε2_at_633_nm": 7.4, "colour_CIELAB": {"L*": 96, "a*": -8, "b*": 23, "C*": 24}, "sunlight_absorbed_by_an_opaque_piece_percent": 16, "daylight_through_a_10_nm_film_percent": 75, "width_of_hyperbolic_range_eV": 0.0, "absorption_of_a_small_sphere_in_water_um2_per_um3": {"400 to 700 nm": 61, "700 to 1350 nm": 1.0}, "mean_interband_ε2_from_800_to_2500_nm": 20}, "ground_state": {"method": "r²SCAN", "program": "dft", "energy_above_hull_meV_per_atom": 5, "magnetic_order": "none"}, "notes_on_the_results": {"notes": ["The free electrons' plasma energy is 7.21 eV (6.8 across c and 7.9 along c). The plasmon is given for light polarised along c, where the crystal conducts best. With the transitions between bands, the lowest plasmon lies at 2.91 eV, where that polarisation's ε₁ rises through zero and ε₂, with the free electrons' part, is 0.56. By axis, the lowest plasmons are: 2.94 eV across c and 2.91 eV along c.", "Up to 8 eV, the mean ε₂ of the transitions between bands has a local peak of 85 at 0.5 eV. For light polarised along c, the ε₂ of the transitions between bands is already over 1 at 0.3 eV, the lowest energy that is looked at, so no onset is given. But it falls under 1 higher up. Counting only energies below 5 eV, it stays there longest from 0.99 eV, and that stretch ends at 3.20 eV. It stays under 1 from the plasmon up to 3.20 eV, which is a clear window of 0.29 eV.", "At 633 nm, depending on the polarisation, it reflects 92% across c and 95% along c, a contrast of 3 points.", "Between 0.5 and 5 eV, a small sphere of it in water absorbs with its most prominent peak at 2.51 eV, where its cross-section for each volume is 329 μm² per μm³ and ε is −3.3 + 0.58i for the polarisation that absorbs most. The sphere's plasmon needs ε₁ near −3.5 and a small ε₂."]}, "run_times": {"this_property": ["r²SCAN single point with independent-particle optics (10 atoms, 500 k-points, 64 empty bands): 44 min on 4 vCPUs (AMD EPYC)."]}}